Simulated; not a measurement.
{"formula": "KHfH2Cl8", "space_group": "P-1", "property": "magnetic ground state among collinear orders", "method": {"name": "r²SCAN+rVV10", "program": "dft", "known_error": "On insulators without a U in our tests, it told rightly whether a magnet has a net moment or is an antiferromagnet in 124 of 135, missed measured ordered moments by 0.4 μB on average, and gave an order to 9 of 22 that really have none. Its competing phases and elements may have used any of our builds. Put on one zero, their energies agreed within 0.13 meV per atom in nine of ten, but about one magnetic run in fifty ended in another state."}, "notes": ["The moments are spins alone, and a site's is that within a sphere whose radius is about 0.4 of its atom's shortest bond.", "A label such as Cl2 counts that element's sites, in the structure's order.", "The values with spin–orbit coupling rest on a further run, with no atom moved and the spins started along c. All the others leave it out.", "Where the moments lie on non-metals, the gap in r²SCAN+rVV10 can be far narrower than a hybrid functional's."], "caution": "Some of these results are doubtful; see the notes after them.", "values": {"magnetic_order": "ferromagnetic", "kind_of_order_is_decided_in_this_method": false, "net_moment_μB_per_formula_unit": 1.0, "magnetisation_T": 0.037, "site_moments_μB": {"Cl2": 0.03, "Cl3": 0.38}, "with_spin_orbit": {"sizes_of_spin_moments_μB": {"Cl": {"from": 0.0, "to": 0.37}}, "net_spin_moment_μB_per_formula_unit": 1.0}, "without_it_on_the_same_k_points": {"sizes_of_spin_moments_μB": {"Cl": {"from": 0.0, "to": 0.38}}, "net_spin_moment_μB_per_formula_unit": 1.0}}, "structure": {"cell": {"a": 6.137, "b": 7.686, "c": 7.29, "alpha": 69.99, "beta": 83.73, "gamma": 80.72}, "sites": [["K", "1a", 0, 0, 0], ["Hf", "1g", 0, 0.5, 0.5], ["H", "2i", 0.3186, 0.3139, 0.122], ["Cl", "2i", 0.1399, 0.5686, 0.159], ["Cl", "2i", 0.1622, 0.1792, 0.5667], ["Cl", "2i", 0.3418, 0.5911, 0.5819], ["Cl", "2i", 0.41, 0.1544, 0.1042]], "relaxed_in": "r²SCAN+rVV10", "starting_structure": "a calculated one from the Alexandria database"}, "ground_state": {"method": "r²SCAN+rVV10", "program": "dft", "energy_above_hull_meV_per_atom": 86}, "notes_on_the_results": {"notes": ["The lowest orders that were compared lie within 1 meV per magnetic atom of each other, so in this method the crystal would order only below about 10 K, if at all, unless other pairs of spins couple more strongly.", "The crystal's relaxation moved far from the starting structure.", "The magnetic order is undecided, since the lowest states are too close to rank with confidence. One of them has opposed spins and no net moment, and the values are for another.", "This is the lowest state found from 22 collinear starts. With the full k-points, and relaxed only where that promised a gain, the best other state, in which the share of Cl3–Cl3 pairs that are opposed is none at 5.01 Å, all at 6.23 Å and none at 6.56 Å, lies within 0.1 meV per magnetic atom of it. The atoms that count as magnetic here are 1/4 of the Cl."]}}